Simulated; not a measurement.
{"formula": "MgHfZn4", "space_group": "P6/mmm", "property": "electric field gradients and quadrupole couplings", "method": {"name": "r²SCAN", "program": "dft", "known_error": "In our tests on 74 crystals, 83 quadrupole couplings of various elements lay typically 10% from the measured ones, and within 25% four times in five, though small ones can be far off."}, "notes": ["The gradients are for atoms at rest. Vzz is the tensor's principal value of largest size. A coupling is the size of eQVzz/h, for the isotope's tabulated quadrupole moment Q (Stone, IAEA, INDC(NDS)-0833, 2021).", "Spin–orbit coupling is left out, which can move the gradients at and beside Hf. In our tests it moved some heavy elements' by next to nothing, and Bi's in Bi₂Se₃ by over half."], "caution": "Some of these results are doubtful; see the notes after them.", "values": {"sites": {"Mg": {"Vzz_1e21_V_per_m2": -1.8, "asymmetry": 0.0, "isotope": "25Mg", "quadrupole_coupling_size_MHz": 8.68, "highest_NQR_line_MHz": 2.61}, "Hf": {"Vzz_1e21_V_per_m2": -5.82, "asymmetry": 0.0, "isotope": "177Hf", "quadrupole_coupling_size_MHz": 474, "highest_NQR_line_MHz": 102}, "Zn": {"Vzz_1e21_V_per_m2": 7.64, "asymmetry": 0.0, "Vzz_axis": "along c", "isotope": "67Zn", "quadrupole_coupling_size_MHz": 22.5, "highest_NQR_line_MHz": 6.76}}}, "structure": {"cell": {"a": 4.303, "c": 6.186}, "sites": [["Mg", "1a", 0, 0, 0], ["Hf", "1b", 0, 0, 0.5], ["Zn", "4h", "1/3", "2/3", 0.2678]], "relaxed_in": "r²SCAN", "starting_structure": "a guess, made by putting other elements into another crystal's structure, and relaxing or resizing it with learned potentials"}, "ground_state": {"method": "r²SCAN", "program": "dft", "energy_above_hull_meV_per_atom": 0, "magnetic_order": "none"}, "notes_on_the_results": {"notes": ["At Mg and Hf, a coarser mesh of k-points may change the gradient by up to a quarter, or by 0.04 × 10²¹ V/m² where it is small."]}, "run_times": {"this_property": ["r²SCAN single point with electric field gradients, 2 runs (6 atoms): 18 s (2,475 k-points) and 38 s (4,693 k-points) on 4 vCPUs (AMD EPYC)."]}}